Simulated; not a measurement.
{"formula": "SrBe2N2", "space_group": "I4/mcm", "property": "spin–orbit splittings at the band edges", "method": {"name": "r²SCAN with spin–orbit coupling", "program": "dft", "known_error": "In our tests on 11 semiconductors with no atom heavier than tellurium, r²SCAN's split-off energies were typically 5% under the measured ones (in Carrier and Wei, arXiv:cond-mat/0403409), while its gaps are usually too narrow, and its spin splittings have had only one test against measurement (Sakano et al., arXiv:1205.3005)."}, "notes": ["The bands, and so the gap, were made self-consistent with spin–orbit coupling, with no atom moved.", "The crystal has an inversion, which with time reversal keeps every level twofold, so no band's spins are split.", "Coordinates of k are in the reciprocal axes of the conventional cell.", "The remaining notes are on the crystal's structure and ground state.", "The gap in r²SCAN is typically 20 to 30% too narrow, by our tests."], "values": {"r²SCAN_gap_without_the_coupling_eV": 2.34, "r²SCAN_gap_with_the_coupling_eV": 2.34, "valence_top_at": "near k = (0.08, 0.08, 1)", "conduction_bottom_at": "Γ", "valence_spin_splitting_meV": 0, "valence_spin_splitting_coefficient_α_eV_Å": 0, "conduction_spin_splitting_meV": 0, "conduction_spin_splitting_coefficient_α_eV_Å": 0}, "structure": {"cell": {"a": 5.598, "c": 7.564}, "sites": [["Sr", "4a", 0, 0, 0.25], ["Be", "8h", 0.127, 0.627, 0], ["N", "8h", 0.3321, 0.8321, 0]], "relaxed_in": "r²SCAN", "starting_structure": "a measured one from the Crystallography Open Database"}, "ground_state": {"method": "r²SCAN", "program": "dft", "energy_above_hull_meV_per_atom": 0, "magnetic_order": "none"}, "notes_on_the_results": {"notes": ["Without the coupling, neither edge is a threefold level that lies clear of the other bands, so no split-off energy is given."]}, "run_times": {"this_property": ["r²SCAN+SOC single point with band energies (10 atoms, 75 k-points, with a search for the band edges over many further k-points): 8 s on 16 vCPUs (AMD EPYC)."]}}